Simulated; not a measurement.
{"formula": "MnS", "space_group": "F-43m", "property": "phonon spectrum", "method": {"name": "harmonic phonons by finite displacements in r²SCAN", "program": "The DFT code for the forces and phonopy 4.13 for the interpolation, with our own scripts for the force constants and sums", "known_error": "In our tests of r²SCAN on magnetic insulators, mostly with a U, the highest optical frequency at Γ, without any longitudinal shift, was typically 1% from the measured one and at worst 35% (17 crystals), and the entropy, which lacks the spins' part, up to 22% too low (4)."}, "notes": ["The force constants are from frozen waves at 7 distinct wavevectors, on a superlattice that is at least 11 Å across.", "In its magnetic state the force constants repeat in a cell 2 times the primitive one, in which modes are counted.", "The LO–TO splitting is from Born charges and ε∞ found by perturbation theory with PBEsol+U, on the crystal as relaxed in PBEsol+U, with a U of 3.9 eV on Mn, so the longitudinal modes and the highest frequency are less sure than the rest.", "The modes are counted in a larger cell than the crystal's primitive one, and each wave holds several of the crystal's own. So Γ, the zone's boundary and a wave that doubles the cell are here the larger cell's, and no frequency counts as the crystal's value at one of those.", "The sums over the modes are given whether or not the crystal survives to each temperature, and leave out anharmonicity, thermal expansion and the spins' part.", "An instability between the calculated wavevectors could be missed, as could a weak one to a uniform strain.", "The Debye temperature is that of a Debye spectrum with the same mean frequency, and can lie far from the usual one, which rests on the sound waves.", "The dispersion's lines are in the reciprocal axes of the conventional cell, and run from Γ up to the wave that doubles the cell in which modes are counted, so each point also has the modes that are folded onto it. A point with * is interpolated, which is least sure for the lowest branches, and can make a real mode imaginary. At ζ = 0 the longitudinal modes have their shift for that direction. The moments make some equivalent directions unlike. Each line is only one of those, and its indices don't say which.", "Wavevectors q are in the reciprocal axes of the conventional cell.", "The remaining notes are on the crystal's structure and ground state.", "r²SCAN can choose the wrong magnetic order, or give one to a crystal that really has none."], "caution": "The crystal's structure or ground state is in some doubt; see the notes after the results.", "values": {"has_imaginary_modes": false, "highest_frequency_cm-1": 348, "dispersion_in_the_larger_cell_cm-1": {"(ζ, 0, 0)": {"ζ = 0": [0, 0, 0, 87, 87, 217, 283, 283, 286, 299, 303, 348], "ζ = 1/4*": [40, 41, 68, 93, 95, 212, 277, 284, 289, 299, 309, 341], "ζ = 1/2*": [65, 71, 98, 103, 133, 207, 273, 287, 294, 299, 313, 325], "ζ = 3/4*": [77, 85, 91, 96, 187, 209, 278, 291, 296, 298, 309, 310], "ζ = 1": [81, 81, 89, 89, 212, 212, 288, 288, 293, 293, 307, 307]}, "(ζ, ζ, 0)": {"ζ = 0": [0, 0, 0, 87, 87, 217, 283, 283, 286, 299, 303, 348], "ζ = 1/8*": [18, 35, 53, 87, 94, 214, 280, 283, 287, 298, 307, 345], "ζ = 1/4*": [35, 64, 87, 100, 102, 208, 277, 286, 289, 297, 312, 335], "ζ = 3/8*": [51, 78, 88, 102, 139, 194, 281, 290, 291, 294, 314, 323], "ζ = 1/2": [67, 67, 97, 97, 171, 171, 288, 288, 293, 293, 316, 316]}, "(ζ, ζ, ζ)": {"ζ = 0": [0, 0, 0, 87, 87, 217, 283, 283, 286, 300, 303, 347], "ζ = 1/8*": [26, 28, 71, 86, 92, 207, 282, 284, 289, 300, 307, 341], "ζ = 1/4*": [47, 48, 81, 94, 131, 192, 283, 286, 292, 297, 310, 328], "ζ = 3/8*": [59, 59, 71, 76, 173, 188, 285, 286, 293, 294, 310, 315], "ζ = 1/2": [62, 62, 64, 64, 190, 190, 286, 286, 292, 292, 309, 309]}}, "density_of_states": {"bin_width_cm-1": 20, "percent_of_modes": [0, 1, 4, 12, 14, 3, 1, 2, 3, 7, 3, 0, 0, 3, 29, 15, 3, 0]}, "mean_frequency_cm-1": 204, "mean_frequency_by_element_cm-1": {"Mn": 161, "S": 247}, "debye_temperature_of_the_mean_frequency_K": 392, "widest_gap_cm-1": 52, "branch_groups": [{"branches": 6, "range_cm-1": [0, 217], "kinetic_energy_percent": {"Mn": 75, "S": 25}}, {"branches": 6, "range_cm-1": [269, 348], "kinetic_energy_percent": {"S": 75, "Mn": 25}}], "zero_point_energy_meV_per_atom": 38.0, "vibrational_free_energy_meV_per_atom": {"50 K": 37, "100 K": 34, "200 K": 17, "298 K": -11, "600 K": -136, "1000 K": -360}, "vibrational_entropy_J_per_K_mol_atoms": {"50 K": 3.7, "100 K": 10.4, "200 K": 22.2, "298 K": 30.8, "600 K": 47.4, "1000 K": 59.9}, "isochoric_heat_capacity_J_per_K_mol_atoms": {"50 K": 6.5, "100 K": 13.2, "200 K": 20.3, "298 K": 22.6, "600 K": 24.3, "1000 K": 24.7}, "isochoric_specific_heat_at_298_K_J_per_g_K": 0.521, "mean_on_site_force_constant_N_per_m": {"Mn": 112, "S": 131}, "rms_displacement_along_one_axis_at_298_K_Å": {"Mn": 0.122, "S": 0.115}, "rms_displacement_along_one_axis_at_0_K_Å": {"Mn": 0.052, "S": 0.055}}, "measured": ["Measured on MnS (NaCl type, Fm-3m): Debye temperature 299 K (298 K, diffraction, X-ray Debye-Waller factors).", "Measured on MnS (NaCl type, Fm-3m): Debye temperature 420 K (from elastic constants).", "Measured on MnS (NaCl type, Fm-3m): Debye temperature 419 K (from elastic constants).", "Measured on MnS (Fm-3m): heat capacity 49.9 J/(mol K) (298 K).", "Measured on MnS (Fm-3m): heat capacity 50 J/(mol K), or 25 J/(K·mol of atoms) (298.15 K, evaluated table of thermochemical data).", "Measured on MnS (α, Fm-3m): heat capacity 50 J/(mol K) (298.15 K).", "Measured on MnS (cubic): standard entropy 78.2 J/(mol K).", "Measured on MnS (α, Fm-3m): standard entropy 78.2 J/(mol K) (298.15 K)."], "structure": {"cell": {"a": 5.541}, "sites": [["Mn", "4a", 0, 0, 0], ["S", "4c", 0.25, 0.25, 0.25]], "relaxed_in": "r²SCAN", "starting_structure": "a measured one from the Crystallography Open Database"}, "ground_state": {"method": "r²SCAN", "program": "dft", "energy_above_hull_meV_per_atom": 0, "magnetic_order": "antiferromagnetic"}, "notes_on_the_results": {"notes": ["At Γ the optical modes are at 87 (×2), 217, 283, 283 (×2), 286 and 303 (×2) cm⁻¹. That is without the field of a longitudinal wave, with which the highest is 348 cm⁻¹.", "On the zone's boundary, where a wave doubles the cell, the lowest mode at each point is 62 cm⁻¹ at q = (1/2, 1/2, 1/2), 64 cm⁻¹ at q = (1/2, 0, 0), 67 cm⁻¹ at q = (1/2, 1/2, 0), 81 cm⁻¹ at q = (1, 0, 0) and 95 cm⁻¹ at q = (1, 1/2, 0). The softest has 67% of its kinetic energy on Mn and 33% on S.", "The forces are those of its calculated antiferromagnetic order at 0 K.", "The remaining notes are on the crystal's structure and ground state.", "In its magnetic order, a distortion strains the crystal by up to 0.5%, which is averaged out in the structure that is given.", "Without a U, the gap in r²SCAN of a compound with moments on an open d shell can be several times too narrow."]}, "run_times": {"this_property": ["r²SCAN single point (8 atoms, 128 k-points, spin-polarised): 14 s on 4 vCPUs (AMD EPYC).", "r²SCAN single point, 22 runs (spin-polarised): from 9 s (8 atoms, 128 k-points) to 25 s (16 atoms, 64 k-points) on 16 vCPUs (AMD EPYC), summing to 5.5 min.", "PBEsol+U single point, 2 runs (8 atoms, spin-polarised): 13 s (75 k-points) and 20 s (245 k-points) on 4 vCPUs (AMD EPYC).", "PBEsol+U relaxation (8 atoms, 75 k-points, spin-polarised, 5 steps): 18 s on 4 vCPUs (AMD EPYC).", "PBEsol+U single point with band energies, 2 runs (8 atoms, 245 k-points, spin-polarised): 18 s (bands at 3 k-points) and 30 s (bands at 38 k-points) on 4 vCPUs (AMD EPYC).", "PBEsol+U DFPT permittivity and Born charges with their ground state (8 atoms, 75 k-points, 144-point k-mesh for the field's response in a reduced basis, 960-point k-mesh for the sum of the electric susceptibility, spin-polarised): 8.3 min on 4 vCPUs (AMD EPYC).", "phonopy, phonon spectrum and thermal properties from given force constants (4 atoms): 2 s on 4 vCPUs (Intel Xeon).", "phonopy, phonon density of states from given force constants (4 atoms): 1 s on 4 vCPUs (Intel Xeon).", "phonopy, phonon dispersion from given force constants (4 atoms): 1 s on 4 vCPUs (Intel Xeon).", "Together these used 2.2 vCPU-hours."]}}